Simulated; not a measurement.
{"formula": "CaTaF7", "space_group": "P2_1/m", "property": "relaxed structure and formation energy", "method": {"name": "r²SCAN", "program": "dft", "known_error": "On oxides and halides in our tests, it missed measured formation enthalpies by 0.07 eV per atom and volumes by 1% on average. Its competing phases and elements may have used one too. Put on one zero, their energies agreed within 0.13 meV per atom in nine of ten, but about one magnetic run in fifty ended in another state."}, "notes": ["A learned potential took the relaxation's first steps, and DFT finished it. No distortion of lower symmetry was looked for, except any that an order of spins or orbitals brings, so the crystal may be unstable against one.", "The values with spin–orbit coupling rest on a further run, with no atom moved. All the others leave it out.", "The hull is built from a list of measured and predicted phases of these elements, in the same method. Most of those were relaxed by a learned potential and then loosely by DFT, which in a few left the potential's cell as it was.", "In our tests the cohesive energies of 22 transition metals missed by 0.4 eV per atom on average, and a compound carries its elements' errors in proportion.", "A label such as F1 counts that element's sites, in the structure's order.", "The formation energy is relative to fcc Ca, bcc Ta and F₂ molecules.", "The gap of a halide in r²SCAN is typically 25 to 35% too narrow, by our tests."], "structure": {"cell": {"a": 4.758, "b": 7.04, "c": 6.505, "beta": 94.57}, "sites": [["Ca", "2e", 0.028, 0.25, 0.3208], ["Ta", "2e", 0.4762, 0.25, 0.7805], ["F", "2e", 0.1734, 0.25, 0.9576], ["F", "2e", 0.6041, 0.25, 0.4982], ["F", "2e", 0.6684, 0.25, 0.0602], ["F", "4f", 0.1942, 0.0753, 0.6316], ["F", "4f", 0.3125, 0.5184, 0.2159]], "relaxed_in": "r²SCAN", "before_relaxation": {"source": "a guess, made by putting other elements into another crystal's structure, and relaxing or resizing it with learned potentials", "space_group": "P2_1/m", "cell": {"a": 4.754, "b": 7.032, "c": 6.506, "beta": 94.99}, "sites": [["Ca", "2e", 0.0308, 0.25, 0.3224], ["Ta", "2e", 0.4768, 0.25, 0.7812], ["F", "2e", 0.1743, 0.25, 0.9574], ["F", "2e", 0.5999, 0.25, 0.4977], ["F", "2e", 0.6698, 0.25, 0.0616], ["F", "4f", 0.1932, 0.0747, 0.6322], ["F", "4f", 0.3108, 0.5184, 0.2155]]}}, "values": {"formation_energy_eV_per_atom": -3.778, "energy_above_hull_meV_per_atom": 14, "cohesive_energy_eV_per_atom": 5.58, "band_gap_eV": 6.19, "gap_is_direct": false, "least_direct_gap_eV": 6.28, "density_g_per_cm3": 5.41, "volume_Å3_per_atom": 12.07, "magnetic_order": "none", "formation_energy_with_spin_orbit_eV_per_atom": -3.776, "band_gap_with_spin_orbit_eV": 6.16, "least_direct_gap_with_spin_orbit_eV": 6.24, "dimensions_of_bonding": 3, "is_polar": false, "nearest_neighbours_Å": {"Ta–F": 1.91, "Ca–F": 2.31}, "neighbours": {"Ca": "10 F (9 at 2.31 to 2.55 and 1 at 2.89 Å)", "Ta": "7 F at 1.91 to 2.01 Å", "F1, F3 and F5": "1 Ta at 1.91 to 1.97 Å and 1 Ca at 2.31 to 2.51 Å", "F2": "1 Ta at 1.98 Å and 2 Ca at 2.40 and 2.89 Å", "F4": "1 Ta at 2.01 Å and 2 Ca at 2.44 and 2.55 Å"}, "shortest_distances_of_other_pairs_Å": {"Ca–Ta": 3.53}, "lowest_mixture_of_other_formulas": [{"formula": "TaF5", "space_group": "C2/m", "share_of_atoms": 0.667, "formation_energy_eV_per_atom": -3.468, "structure_is_from": "the Materials Project"}, {"formula": "CaF2", "space_group": "Fm-3m", "share_of_atoms": 0.333, "formation_energy_eV_per_atom": -4.245, "structure_is_from": "the Materials Project"}], "energy_above_that_mixture_meV_per_atom": -51}, "notes_on_the_results": {"notes": ["Through its 10 F, Ca shares a face with 1 Ta, edges with 2 Ca, and corners with 2 Ca and 7 Ta. Through its 7 F, Ta shares a face with 1 Ca, and corners with 7 Ca.", "The crystal lies 14 meV per atom above another structure of this formula, one from the Materials Project in space group P2_1/c. That structure has a formation energy of −3.792 eV per atom and 13.9 Å³ per atom, and is listed with 108 atoms in its primitive cell. On its own mesh of k-points, that structure's gap is 6.0 eV in r²SCAN.", "The relaxed crystal is itself among the listed phases, one built by analogy with a form of SrTaF₇.", "No moments survive from a start with parallel spins.", "The band gap is indirect, from Γ to a point near k = (0.5, 0.33, −0.5). The least direct gap lies at the zone-boundary point k = (0, 0, 0.5). Here k is in the reciprocal axes of the conventional cell."]}, "run_times": {"relaxation_and_ground_state": ["The learned potential PET-MAD, first guess at the structure, which DFT may not use (18 atoms): 14 s on 4 vCPUs (AMD EPYC).", "r²SCAN single point, 2 runs (18 atoms): 8 s (36 k-points) and 17 s (48 k-points, spin-polarised) on 4 vCPUs (AMD EPYC).", "r²SCAN single point (18 atoms, 200 k-points): 8 s on 16 vCPUs (AMD EPYC).", "r²SCAN relaxation (18 atoms, 48 k-points, 6 steps): 10 s on 16 vCPUs (AMD EPYC).", "r²SCAN single point with band energies (18 atoms, 48 k-points, bands at 101 k-points): 11 s on 16 vCPUs (AMD EPYC).", "r²SCAN single point with band energies, 2 runs (18 atoms, 48 k-points): 13 s (bands at 15 k-points) and 17 s (bands at 35 k-points) on 4 vCPUs (AMD EPYC).", "r²SCAN+SOC single point with band energies (18 atoms, 36 k-points, bands at 15 k-points): 11 s on 16 vCPUs (AMD EPYC).", "Together these used 15 vCPU-minutes."]}}